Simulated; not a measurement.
{"formula": "Na2Cd(SeO4)2·2H2O", "space_group": "P2_1/c", "property": "phonon spectrum", "method": {"name": "harmonic phonons by finite displacements in r²SCAN", "program": "The DFT code for the forces and phonopy 4.13 for the interpolation, with our own scripts for the force constants and sums", "known_error": "In our tests of r²SCAN on insulators without moments, the highest optical frequency at Γ, without any longitudinal shift, was typically 1.3% from the measured one (91 crystals) and the entropy at 298 K 1.2% (62), with nine in ten within about 6 and 4%, but one soft polar mode was 30% too low."}, "notes": ["The force constants are from frozen waves at 8 distinct wavevectors, on a superlattice that is at least 11 Å across.", "The LO–TO splitting is from Born charges and ε∞ found by perturbation theory with r²SCAN.", "The optical frequencies at Γ are without the shift of the longitudinal modes.", "The sums over the modes are given whether or not the crystal survives to each temperature, and leave out anharmonicity and thermal expansion.", "An instability between the calculated wavevectors could be missed, as could a weak one to a uniform strain.", "The Debye temperature is that of a Debye spectrum with the same mean frequency, and can lie far from the usual one, which rests on the sound waves.", "The dispersion's lines are in the reciprocal axes of the conventional cell, and run from Γ up to the wave that doubles the primitive cell. A point with * is interpolated, which is least sure for the lowest branches, and can make a real mode imaginary. At ζ = 0 the longitudinal modes have their shift for that direction. Only the lowest and the highest modes are listed, and … stands for the rest.", "Wavevectors q are in the reciprocal axes of the conventional cell.", "The remaining notes are on the crystal's structure and ground state.", "The gap in r²SCAN is typically 20 to 30% too narrow, by our tests."], "structure": {"cell": {"a": 5.96, "b": 13.264, "c": 5.804, "beta": 106.1}, "sites": [["Na", "4e", 0.422, 0.1221, 0.7565], ["Cd", "2a", 0, 0, 0], ["H", "4e", 0.1015, 0.2097, -0.003], ["H", "4e", 0.3129, 0.16, 0.182], ["Se", "4e", 0.2369, 0.6188, 0.0719], ["O", "4e", 0.023, 0.1694, 0.4908], ["O", "4e", 0.1966, 0.1476, 0.0271], ["O", "4e", 0.2553, 0.5397, 0.8564], ["O", "4e", 0.2905, 0.5541, 0.3261], ["O", "4e", 0.4461, 0.7019, 0.0902]], "relaxed_in": "r²SCAN", "starting_structure": "a measured one from the Crystallography Open Database"}, "values": {"has_imaginary_modes": false, "highest_frequency_cm-1": 3392, "optical_frequencies_at_gamma_cm-1": [32, 44, 50, 59, 61, 66, 70, 74, 80, 84, 85, 97, 97, 98, 104, 105, 106, 108, 111, 122, 125, 127, 134, 136, 145, 146, 147, 165, 167, 172, 173, 176, 178, 188, 196, 196, 200, 206, 214, 246, 246, 251, 252, 264, 265, 266, 269, 319, 326, 329, 338, 344, 352, 354, 363, 365, 370, 371, 375, 399, 401, 405, 405, 419, 421, 424, 434, 439, 440, 453, 459, 659, 659, 669, 670, 742, 748, 754, 758, 815, 816, 819, 820, 832, 834, 837, 839, 840, 848, 852, 864, 867, 880, 883, 887, 894, 901, 904, 907, 1681, 1682, 1692, 1699, 3287, 3287, 3301, 3345, 3345, 3346, 3348, 3349], "highest_longitudinal_frequency_at_gamma_cm-1": 3392, "frequencies_at_zone_boundary_cm-1": {"q = (0, 1/2, 0)": [23, 23, 28, 28, 51, 51, 52, 52, 65, 65, 76, 76, 87, 87, 96, 96, 104, 104, 108, 108, 111, 111, 116, 116, 132, 132, 143, 143, 158, 158, 167, 167, 174, 174, 178, 178, 191, 191, 205, 205, 209, 209, 246, 246, 253, 253, 264, 264, 269, 269, 322, 322, 332, 332, 350, 350, 358, 358, 365, 365, 385, 385, 401, 401, 407, 407, 419, 419, 432, 432, 438, 438, 457, 457, 659, 659, 670, 670, 744, 744, 758, 758, 815, 815, 820, 820, 833, 833, 839, 839, 846, 846, 864, 864, 882, 882, 887, 887, 902, 902, 910, 910, 1682, 1682, 1699, 1699, 3287, 3287, 3345, 3345, 3346, 3346, 3349, 3349], "q = (1/2, 0, 0)": [44, 44, 51, 58, 59, 71, 71, 72, 78, 78, 79, 84, 86, 90, 90, 96, 100, 105, 110, 112, 113, 114, 117, 119, 122, 127, 132, 137, 145, 148, 152, 157, 164, 167, 173, 181, 184, 192, 192, 197, 215, 216, 236, 248, 256, 257, 268, 270, 270, 274, 307, 321, 331, 333, 346, 350, 363, 365, 366, 367, 375, 378, 392, 393, 394, 405, 416, 424, 431, 434, 459, 463, 468, 470, 658, 659, 672, 674, 746, 750, 761, 781, 808, 809, 826, 827, 835, 836, 839, 839, 842, 846, 846, 848, 871, 876, 878, 883, 902, 904, 928, 938, 1681, 1682, 1691, 1692, 3293, 3294, 3300, 3300, 3350, 3363, 3367, 3380], "q = (1/2, 1/2, 0)": [46, 46, 51, 51, 69, 69, 74, 74, 76, 76, 80, 80, 87, 87, 91, 91, 102, 102, 112, 112, 115, 115, 117, 117, 129, 129, 133, 133, 145, 145, 158, 158, 162, 162, 177, 177, 184, 184, 204, 204, 210, 210, 242, 242, 257, 257, 269, 269, 271, 271, 315, 315, 332, 332, 348, 348, 363, 363, 365, 365, 380, 380, 393, 393, 399, 399, 419, 419, 432, 432, 461, 461, 469, 469, 659, 659, 673, 673, 747, 747, 771, 771, 808, 808, 827, 827, 835, 835, 839, 839, 845, 845, 846, 846, 874, 874, 879, 879, 903, 903, 934, 934, 1682, 1682, 1692, 1692, 3296, 3296, 3297, 3297, 3354, 3354, 3376, 3376], "q = (0, 0, 1/2)": [53, 53, 69, 69, 74, 74, 76, 76, 83, 83, 88, 88, 91, 91, 102, 102, 104, 104, 117, 117, 121, 121, 131, 131, 138, 138, 140, 140, 146, 146, 157, 157, 170, 170, 179, 179, 191, 191, 195, 195, 204, 204, 239, 239, 247, 247, 268, 268, 273, 273, 317, 317, 324, 324, 354, 354, 358, 358, 375, 375, 376, 376, 391, 391, 411, 411, 430, 430, 434, 434, 443, 443, 460, 460, 666, 666, 667, 667, 745, 745, 752, 752, 823, 823, 826, 826, 835, 835, 847, 847, 852, 852, 864, 864, 869, 869, 887, 887, 901, 901, 904, 904, 1688, 1688, 1690, 1690, 3294, 3294, 3300, 3300, 3355, 3355, 3358, 3358], "q = (1/2, 1/2, 1/2)": [56, 56, 67, 67, 72, 72, 72, 72, 80, 80, 80, 80, 96, 96, 97, 97, 104, 104, 105, 105, 118, 118, 121, 121, 126, 126, 139, 139, 148, 148, 165, 165, 180, 180, 185, 185, 193, 193, 196, 196, 212, 212, 245, 245, 252, 252, 265, 265, 269, 269, 320, 320, 323, 323, 357, 357, 358, 358, 380, 380, 384, 384, 400, 400, 408, 408, 410, 410, 421, 421, 450, 450, 455, 455, 663, 663, 664, 664, 750, 750, 767, 767, 825, 825, 827, 827, 834, 834, 842, 842, 851, 851, 856, 856, 872, 872, 873, 873, 910, 910, 916, 916, 1688, 1688, 1689, 1689, 3296, 3296, 3297, 3297, 3350, 3350, 3352, 3352], "q = (1/2, 0, 1/2)": [56, 56, 63, 63, 69, 69, 75, 75, 80, 80, 83, 83, 96, 96, 98, 98, 103, 103, 105, 105, 117, 117, 119, 119, 127, 127, 138, 138, 149, 149, 166, 166, 180, 180, 185, 185, 193, 193, 199, 199, 210, 210, 246, 246, 251, 251, 264, 264, 269, 269, 319, 319, 325, 325, 357, 357, 361, 361, 375, 375, 384, 384, 401, 401, 407, 407, 411, 411, 423, 423, 448, 448, 456, 456, 663, 663, 664, 664, 750, 750, 767, 767, 825, 825, 828, 828, 833, 833, 843, 843, 851, 851, 856, 856, 871, 871, 875, 875, 908, 908, 918, 918, 1688, 1688, 1689, 1689, 3295, 3295, 3298, 3298, 3350, 3350, 3352, 3352], "q = (0, 1/2, 1/2)": [59, 59, 68, 68, 69, 69, 76, 76, 78, 78, 87, 87, 97, 97, 101, 101, 104, 104, 117, 117, 122, 122, 129, 129, 136, 136, 144, 144, 146, 146, 155, 155, 173, 173, 173, 173, 193, 193, 194, 194, 204, 204, 242, 242, 245, 245, 267, 267, 274, 274, 319, 319, 320, 320, 355, 355, 357, 357, 376, 376, 378, 378, 391, 391, 409, 409, 430, 430, 437, 437, 440, 440, 460, 460, 667, 667, 667, 667, 746, 746, 751, 751, 824, 824, 826, 826, 836, 836, 844, 844, 852, 852, 862, 862, 872, 872, 887, 887, 899, 899, 906, 906, 1688, 1688, 1689, 1689, 3297, 3297, 3298, 3298, 3355, 3355, 3358, 3358]}, "dispersion_cm-1": {"(ζ, 0, 0)": {"ζ = 0": [0, 0, 0, 32, 44, 51, 59, 61, 66, 70, 75, 80, 85, 85, 97, 97, 98, "…", 3345, 3345, 3348, 3349, 3383], "ζ = 1/4*": [33, 33, 41, 52, 52, 59, 62, 66, 68, 70, 75, 83, 88, 91, 92, "…", 3315, 3349, 3354, 3365, 3382], "ζ = 1/2": [44, 44, 51, 58, 59, 71, 71, 72, 78, 78, 79, 84, 86, 90, 90, "…", 3300, 3350, 3363, 3367, 3380]}, "(0, ζ, 0)": {"ζ = 0": [0, 0, 0, 32, 44, 50, 59, 61, 66, 70, 74, 80, 84, 85, 97, 98, 102, "…", 3345, 3345, 3346, 3348, 3350], "ζ = 1/4*": [12, 14, 26, 30, 39, 50, 55, 64, 66, 69, 72, 79, 83, 87, 97, "…", 3345, 3345, 3346, 3348, 3349], "ζ = 1/2": [23, 23, 28, 28, 51, 51, 52, 52, 65, 65, 76, 76, 87, 87, 96, 96, 104, 104, 108, 108, 111, 111, 116, 116, 132, 132, 143, 143, 158, 158, "…", 1699, 1699, 3287, 3287, 3345, 3345, 3345, 3345, 3349, 3349]}, "(0, 0, ζ)": {"ζ = 0": [0, 0, 0, 32, 44, 50, 59, 61, 66, 70, 75, 80, 84, 85, 97, 97, 98, "…", 3345, 3345, 3348, 3349, 3367], "ζ = 1/4*": [26, 40, 54, 55, 60, 64, 70, 72, 72, 79, 80, 90, 91, 92, 95, "…", 3321, 3350, 3351, 3355, 3364], "ζ = 1/2": [53, 53, 69, 69, 74, 74, 76, 76, 83, 83, 88, 88, 91, 91, 102, 102, 105, 105, 117, 117, 121, 121, 131, 131, 138, 138, 140, 140, 146, 146, "…", 1690, 1690, 3294, 3294, 3300, 3300, 3355, 3355, 3358, 3358]}}, "density_of_states": {"bin_width_cm-1": 200, "percent_of_modes": [34, 22, 9, 7, 18, 0, 0, 0, 4, 0, 0, 0, 0, 0, 0, 0, 7]}, "mean_frequency_cm-1": 638, "mean_frequency_by_element_cm-1": {"Na": 150, "Cd": 119, "H": 1684, "Se": 331, "O": 431}, "debye_temperature_of_the_mean_frequency_K": 1225, "widest_gap_cm-1": 1588, "branch_groups": [{"branches": 42, "range_cm-1": [0, 218], "kinetic_energy_percent": {"O": 46, "Na": 24, "Se": 16, "Cd": 13}}, {"branches": 8, "range_cm-1": [236, 280], "kinetic_energy_percent": {"O": 68, "Na": 21}}, {"branches": 24, "range_cm-1": [307, 470], "kinetic_energy_percent": {"O": 86, "Se": 10}}, {"branches": 4, "range_cm-1": [658, 674], "kinetic_energy_percent": {"H": 93}}, {"branches": 4, "range_cm-1": [741, 792], "kinetic_energy_percent": {"H": 85, "O": 13}}, {"branches": 20, "range_cm-1": [808, 940], "kinetic_energy_percent": {"O": 66, "H": 21, "Se": 12}}, {"branches": 4, "range_cm-1": [1681, 1699], "kinetic_energy_percent": {"H": 94}}, {"branches": 8, "range_cm-1": [3287, 3392], "kinetic_energy_percent": {"H": 94}}], "zero_point_energy_meV_per_atom": 118.7, "vibrational_free_energy_meV_per_atom": {"50 K": 118, "100 K": 116, "200 K": 105, "298 K": 88, "600 K": 4, "1000 K": -156}, "vibrational_entropy_J_per_K_mol_atoms": {"50 K": 2.2, "100 K": 6.4, "200 K": 13.9, "298 K": 19.9, "600 K": 32.8, "1000 K": 43.8}, "isochoric_heat_capacity_J_per_K_mol_atoms": {"50 K": 4.1, "100 K": 8.3, "200 K": 13.4, "298 K": 16.3, "600 K": 20.5, "1000 K": 22.4}, "isochoric_specific_heat_at_298_K_J_per_g_K": 0.646, "mean_on_site_force_constant_N_per_m": {"Na": 38, "Cd": 146, "H": 250, "Se": 950, "O": 315}, "rms_displacement_along_one_axis_at_298_K_Å": {"Na": 0.166, "Cd": 0.117, "H": 0.176, "Se": 0.103, "O": 0.136}, "rms_displacement_along_one_axis_at_0_K_Å": {"Na": 0.078, "Cd": 0.043, "H": 0.135, "Se": 0.041, "O": 0.068}, "rms_displacement_by_axis_at_298_K_Å": {"Na": {"a": 0.142, "b": 0.158, "c": 0.173}, "Cd": {"a": 0.111, "b": 0.124, "c": 0.114}, "H": {"a": 0.186, "b": 0.164, "c": 0.188}, "Se": {"a": 0.105, "b": 0.106, "c": 0.098}, "O": {"a": 0.132, "b": 0.139, "c": 0.14}}}, "ground_state": {"method": "r²SCAN", "program": "dft", "energy_above_hull_meV_per_atom": 0, "magnetic_order": "none"}, "notes_on_the_results": {"notes": ["The zone's boundary is listed only where a wave doubles the cell. The softest mode there has 32% of its kinetic energy on O, 32% on Se and 30% on Cd, and moves the atoms mostly along c."]}, "run_times": {"this_property": ["r²SCAN single point, 267 runs: from 16 s (38 atoms, 32 k-points) to 91 s (76 atoms, 16 k-points) on 16 vCPUs (Intel Xeon), summing to 3.3 h.", "r²SCAN DFPT permittivity and Born charges with their ground state (38 atoms, 20 k-points, further k-points of its own for the field's response): 59 s on 16 vCPUs (Intel Xeon).", "phonopy, phonon spectrum and thermal properties from given force constants (38 atoms): 16 s on 4 vCPUs (AMD EPYC).", "phonopy, phonon density of states from given force constants (38 atoms): 7 s on 4 vCPUs (AMD EPYC).", "phonopy, phonon dispersion from given force constants (38 atoms): 2 s on 4 vCPUs (AMD EPYC).", "Together these used 54 vCPU-hours."]}}